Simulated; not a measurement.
{"formula": "Y6C2AsS3", "space_group": "C2/m", "property": "orbital make-up of the electronic states", "method": {"name": "r²SCAN, with Löwdin's projections of the states", "program": "our DFT code", "known_error": "In our tests on 61 crystals, our DFT code and VASP agreed within 0.05 eV on a centre and 1 point on a share nine times in ten, but another choice of orbitals often changes a share by 10 to 60% of itself, and typically moves a centre by 0.1 eV, or by 0.3 for an early metal's d and 0.7 for a metal's p."}, "notes": ["Our DFT code projects the states on free atoms' orbitals, made orthogonal by Löwdin's method, and our own script averages over energy, so counts and shares are approximate.", "A shell's centre is the mean energy of the middle 80% of its filled states, over all its element's atoms, and its marks are the means around their 10% and 90% points. Its count includes its share of the bonds, so a formally empty shell has one too.", "Energies are from the Fermi level, and states are counted down to −17 eV. A shell may have gaps between its marks, so its centre is a mean and needn't be a level. Weight in a distant band can pull a mark far out, and the centre too.", "Densities of states are of both spins, and are converged to about 5%, except beside narrow peaks and in dips. Those at the Fermi level are averaged over about 0.1 eV, so beside a steep edge they take in its tail.", "The rest of the states lies in shells that aren't named, such as most elements' outer s, or in no orbital, as between the atoms. Most metals' empty p shells aren't projected on, so their neighbours' counts and shares take in part of that weight.", "The d shell of Y is wide enough to take in part of the neighbours' states, so its weight in the filled states and at the Fermi level can be too high."], "values": {"filled_shells": {"Y 4d": {"electrons_per_atom": 1.9, "centre_eV": null, "lower_mark_eV": null, "upper_mark_eV": -1.2}, "C 2p": {"electrons_per_atom": 3.4, "centre_eV": -1.92, "lower_mark_eV": -2.7, "upper_mark_eV": -1.5}, "As 4s": {"electrons_per_atom": 1.4, "centre_eV": -11.19, "lower_mark_eV": -11.4, "upper_mark_eV": -10.5}, "As 4p": {"electrons_per_atom": 3.9, "centre_eV": -2.96, "lower_mark_eV": -4.5, "upper_mark_eV": -1.9}, "S 3p": {"electrons_per_atom": 4.7, "centre_eV": -4.63, "lower_mark_eV": -5.6, "upper_mark_eV": -3.2}}, "states_at_the_fermi_level_per_eV_per_atom": 0.17, "mean_states_per_eV_per_atom_in_ranges_from_the_fermi_level": {"−1.5 to 0 eV": 0.1, "−0.3 to 0 eV": 0.14, "0 to 0.3 eV": 0.22, "0 to 1.5 eV": 0.29}, "shares_at_the_fermi_level_percent": {"Y 4d": 83, "S 3p": 5, "C 2p": 5, "As 4p": 3, "the rest": 4}, "states_at_the_fermi_level_per_eV_per_atom_of_its_element": {"Y 4d": 0.27, "C 2p": 0.05, "As 4s": 0.001, "As 4p": 0.063, "S 3p": 0.033}}, "structure": {"cell": {"a": 16.885, "b": 3.82, "c": 7.826, "beta": 104.04}, "sites": [["Y", "4i", 0.1707, 0, 0.118], ["Y", "4i", 0.1767, 0, 0.564], ["Y", "4i", 0.4843, 0, 0.7386], ["C", "4i", 0.3305, 0, 0.6621], ["As", "2a", 0, 0, 0], ["S", "2c", 0, 0, 0.5], ["S", "4i", 0.3365, 0, 0.1675]], "relaxed_in": "r²SCAN", "starting_structure": "a calculated one from the Alexandria database"}, "ground_state": {"method": "r²SCAN", "program": "our DFT code", "energy_above_hull_meV_per_atom": 34, "magnetic_order": "none"}, "notes_on_the_results": {"notes": ["Part of Y 4d lies far down, among the s bands, which pull its lower mark down to −10.2 eV, and can pull its centre too, which comes out at −3.62 eV, so neither is given as a value.", "Within 1.5 eV of the Fermi level the density of states, per eV and atom and averaged over about 0.1 eV, is highest (0.73) at the lower end of that range. Within 1.5 eV of the Fermi level it is lowest (0.005) at −1.00 eV."]}, "run_times": {"this_property": ["Our DFT code, r²SCAN single point with density of states (12 atoms, 500 k-points, 2,916-point k-mesh for the density of states): 1.7 min on 16 vCPUs (AMD EPYC)."]}}